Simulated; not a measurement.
{"formula": "P", "space_group": "Pm", "property": "electric field gradients and quadrupole couplings", "method": {"name": "r²SCAN+rVV10", "program": "dft", "known_error": "In our tests on 74 crystals, 83 quadrupole couplings of various elements lay typically 10% from the measured ones, and within 25% four times in five, though small ones can be far off."}, "notes": ["The gradients are for atoms at rest. Vzz is the tensor's principal value of largest size. A site's number counts its element's sites in the structure's order.", "The remaining notes are on the crystal's structure and ground state.", "The gap in r²SCAN+rVV10 is typically 20 to 30% too narrow, by our tests."], "structure": {"cell": {"a": 5.585, "b": 7.289, "c": 6.255, "beta": 104.17}, "sites": [["P", "1a", 0, 0, 0], ["P", "1a", 0.3861, 0, 0.208], ["P", "2c", 0.0705, 0.2347, 0.7938], ["P", "2c", 0.4468, 0.1546, 0.7661], ["P", "2c", 0.4698, 0.2365, 0.4317], ["P", "2c", 0.8625, 0.1571, 0.4599]], "relaxed_in": "r²SCAN+rVV10", "starting_structure": "a calculated one from the Alexandria database"}, "values": {"sites": {"P1": {"Vzz_1e21_V_per_m2": -9.02, "asymmetry": 0.2, "Vzz_axis": "at 62° to its shortest bond (to P)"}, "P2": {"Vzz_1e21_V_per_m2": -9.54, "asymmetry": 0.23, "Vzz_axis": "at 69° to its shortest bond (to P)"}, "P3": {"Vzz_1e21_V_per_m2": -9.5, "asymmetry": 0.16, "Vzz_axis": "at 62° to its shortest bond (to P)"}, "P4": {"Vzz_1e21_V_per_m2": -9.83, "asymmetry": 0.25, "Vzz_axis": "at 69° to its shortest bond (to P)"}, "P5": {"Vzz_1e21_V_per_m2": -9.56, "asymmetry": 0.11, "Vzz_axis": "at 60° to its shortest bond (to P)"}, "P6": {"Vzz_1e21_V_per_m2": -9.82, "asymmetry": 0.15, "Vzz_axis": "at 66° to its shortest bond (to P)"}}}, "ground_state": {"method": "r²SCAN+rVV10", "program": "dft", "energy_above_hull_meV_per_atom": 98, "magnetic_order": "none"}, "notes_on_the_results": {"notes": ["By Löwdin's projections, P4's p orbital along the axis of Vzz holds 1.42 electrons, and the two across it 0.96 each on average; P5's p orbital along the axis of Vzz holds 1.39 electrons, and the two across it 0.95 each on average; P6's p orbital along the axis of Vzz holds 1.42 electrons, and the two across it 0.95 each on average. These counts move charge from anions to cations, so they compare only between sites with like neighbours, and to about 0.03 electron. In our tests such counts followed large changes of a gradient, but not always those of about 10%.", "The remaining notes are on the crystal's structure and ground state.", "The crystal lies 98 meV per atom above another structure of this formula, in space group P2/c."]}, "run_times": {"this_property": ["r²SCAN+rVV10 single point with electric field gradients (10 atoms, 160 k-points): 8 s on 16 vCPUs (AMD EPYC).", "r²SCAN+rVV10 single point (10 atoms, 160 k-points): 9 s on 16 vCPUs (AMD EPYC).", "Together these used 4.5 vCPU-minutes."]}}